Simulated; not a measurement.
{"guest": "As", "face": "Ru(0001)", "about": "As in place of Ru, from the face inwards. That bears on whether it gathers at the face of a growing film of Ru, or is buried in it. The face was cut from the crystal with a = 2.71, c = 4.28 Å.", "method": "Plane-wave PAW DFT in VASP 6.6.1, with its usual datasets at 450 eV. rev-vdW-DF2 made the structures, from the proposals of the learned potential PET-MAD. RPBE, BEEF-vdW and r²SCAN+rVV10 are single points on those, with all lengths scaled to each one's own lattice. The face is an ideal one, in a small cell with no other defect, and energies are electronic unless they say otherwise. The slab is Ru54, 10.6 Å thick with its lowest 18 atoms held, in a cell of 0.57 nm² by 24.2 Å. Its k-mesh is 3×3 for structures and 4×4 shifted for energies, which are extrapolated from a Gaussian smearing of 0.2 eV, and have a dipole correction. The slab's runs have no spin, and each state was tested for a magnet from one start in rev-vdW-DF2. Against rev-vdW-DF2's, lengths are +0.9% in RPBE, +0.8% in BEEF-vdW, -0.3% in r²SCAN+rVV10. The guest is counted from AsH3 less 3/2 H2, in the gas, and the atom that it replaces from solid Ru.", "search": "One Ru atom was replaced in each of 3 of its planes. At each site, PET-MAD relaxed 32 starts up to 1.5 Å off the site, and DFT the lowest one or two that stayed within 2.4 Å of it and left the other atoms on theirs. Any structure in which whole planes of the film had slid was set aside, even if lower, since these values are for the unfaulted film. The guest may be lower between the atoms, on top of the face, or where a neighbour has filled the site, none of which is sought here, and nor is any barrier.", "known_errors": ["Our check against measurements, mostly quoted ones, had only lone atoms in pure metals, with no halogen and only two on a lattice site. It added the interstitials' zero-point energies. For the deepest H's energy against the enthalpy of solution in the bulk, in 14 cases (H), rev-vdW-DF2 was off by a mean 0.11 eV (24% of their mean size), and by 21% in the changes between them, which met our mark. The first figure is 42% in RPBE, 52% in BEEF-vdW and 23% in r²SCAN+rVV10. For the face's state against the deepest, beside the enthalpy of segregation, in 15 cases (C, S, Si and H), rev-vdW-DF2 was off by a mean 0.29 eV (23% of their mean size), and by 56% in the changes between them, which missed our mark. The first figure is 25% in RPBE, 25% in BEEF-vdW and 30% in r²SCAN+rVV10. Those on a lattice site were off by 0.70 eV (50%) and 0.75 eV (79%), against measurements that we had marked beforehand as weak.", "In random samples, the differences between a case's states and tops moved by a mean 0.01 eV (1% of their mean size) and at most 0.10 eV, in 174 cases, with two more k-points each way in rev-vdW-DF2. Lone atoms' formation energies then moved by a mean 0.01 eV (1% of their mean size) and at most 0.14 eV, in 171 cases. The Bader charges' grid wasn't tested.", "Our DFT code, a second code with its own datasets, differed on the energies between states and tops by a mean 0.02 eV (1% of their mean size) and at most 0.14 eV, in 122 cases, and in r²SCAN+rVV10 by a mean 0.02 eV (1% of their mean size) and at most 0.15 eV, in 122 cases. It didn't repeat the formation energies.", "On lattice sites, a larger slab moved those differences in rev-vdW-DF2 by a mean 0.11 eV (13% of their mean size) and at most 0.53 eV, in 18 cases, and the formation energies by a mean 0.09 eV (5% of their mean size) and at most 0.59 eV, in 20 cases.", "Between the atoms, a larger slab moved those differences in rev-vdW-DF2 by a mean 0.08 eV (4% of their mean size) and at most 0.37 eV, in 9 cases, and the formation energies by a mean 0.05 eV (4% of their mean size) and at most 0.20 eV, in 9 cases.", "With three times the starts, on the same potential, 1 of 119 states and 1 of 15 tops were new or over 0.05 eV lower."], "sites": [{"site_under_the_outermost_atoms_Å": 0.0, "the_guest_lies": "in the site", "formation_energy_eV": {"rev-vdW-DF2": -2.24, "RPBE": -1.69, "BEEF-vdW": -2.07, "r²SCAN+rVV10": -2.23, "range": "0.55 eV, 27% of their mean size", "signs": "agree"}, "energy_over_that_at_4.2_Å_eV": {"rev-vdW-DF2": -2.27, "RPBE": -2.17, "BEEF-vdW": -2.14, "r²SCAN+rVV10": -2.41, "range": "0.27 eV, 12% of their mean size", "signs": "agree"}, "in_rev-vdW-DF2": {"move_off_the_site_Å": 0.12, "height_over_the_clean_face's_outermost_atoms_Å": 0.12, "nearest_neighbours_Å": {"Ru": [2.7, 2.7, 2.7, 2.78, 2.78, 2.78, 2.78, 2.78, 2.78]}, "bader_charge_e": -0.21, "largest_move_of_a_film_atom_Å": 0.07, "it_and_its_neighbours_Å": "As 0.00 0.00 0.12; Ru 1.35 0.78 -2.09; Ru 0.00 -1.56 -2.09; Ru -1.35 0.78 -2.09; Ru 2.78 0.00 0.02; Ru -1.39 2.41 0.02; Ru 1.39 2.41 0.02; Ru 1.39 -2.41 0.02; Ru -2.78 0.00 0.02; Ru -1.39 -2.41 0.02"}}, {"site_under_the_outermost_atoms_Å": 2.1, "the_guest_lies": "in the site", "formation_energy_eV": {"rev-vdW-DF2": -0.04, "RPBE": 0.38, "BEEF-vdW": -0.04, "r²SCAN+rVV10": 0.06, "range": "0.42 eV, 323% of their mean size", "signs": "differ"}, "energy_over_that_at_4.2_Å_eV": {"rev-vdW-DF2": -0.08, "RPBE": -0.1, "BEEF-vdW": -0.11, "r²SCAN+rVV10": -0.13, "range": "0.05 eV, 48% of their mean size", "signs": "agree"}, "in_rev-vdW-DF2": {"move_off_the_site_Å": 0.02, "height_over_the_clean_face's_outermost_atoms_Å": -2.07, "nearest_neighbours_Å": {"Ru": [2.59, 2.59, 2.59, 2.64, 2.64, 2.64, 2.76, 2.76, 2.76, 2.76, 2.76, 2.76]}, "bader_charge_e": 0.04, "largest_move_of_a_film_atom_Å": 0.06, "it_and_its_neighbours_Å": "As 0.00 0.00 -2.07; Ru 1.37 -0.79 -0.02; Ru -1.37 -0.79 -0.02; Ru 0.00 1.58 -0.02; Ru 0.00 1.57 -4.19; Ru -1.36 -0.79 -4.19; Ru 1.36 -0.79 -4.19; Ru -2.76 0.01 -2.06; Ru 1.39 2.39 -2.05; Ru -1.39 2.39 -2.05; Ru 2.76 0.01 -2.06; Ru -1.37 -2.40 -2.06; Ru 1.37 -2.40 -2.06"}}, {"site_under_the_outermost_atoms_Å": 4.2, "the_guest_lies": "in the site", "formation_energy_eV": {"rev-vdW-DF2": 0.04, "RPBE": 0.48, "BEEF-vdW": 0.06, "r²SCAN+rVV10": 0.19, "range": "0.44 eV, 229% of their mean size", "signs": "agree"}, "in_rev-vdW-DF2": {"move_off_the_site_Å": 0.02, "height_over_the_clean_face's_outermost_atoms_Å": -4.21, "nearest_neighbours_Å": {"Ru": [2.67, 2.67, 2.67, 2.68, 2.68, 2.68, 2.76, 2.76, 2.76, 2.76, 2.76, 2.76]}, "bader_charge_e": -0.08, "largest_move_of_a_film_atom_Å": 0.05, "it_and_its_neighbours_Å": "As 0.00 0.00 -4.21; Ru 0.00 -1.57 -6.37; Ru -1.36 0.79 -6.37; Ru 1.36 0.79 -6.37; Ru -1.35 0.78 -2.03; Ru 1.35 0.78 -2.03; Ru 0.00 -1.56 -2.03; Ru -1.37 2.39 -4.18; Ru -1.39 -2.38 -4.18; Ru -2.76 -0.01 -4.18; Ru 1.37 2.39 -4.18; Ru 1.39 -2.38 -4.18; Ru 2.76 -0.01 -4.18"}}], "run_times": ["rev-vdW-DF2 single points on a crystal at several volumes in VASP (2 atoms): 370 s on 16 vCPUs (AMD EPYC).", "RPBE single points on a crystal at several volumes in VASP (2 atoms): 45 s on 16 vCPUs (AMD EPYC).", "BEEF-vdW single points on a crystal at several volumes in VASP (2 atoms): 384 s on 16 vCPUs (AMD EPYC).", "r²SCAN+rVV10 single points on a crystal at several volumes in VASP (2 atoms): 132 s on 16 vCPUs (AMD EPYC).", "a search with the learned potential PET-MAD, 4 runs (54 atoms): 37 to 55 s each on 16 vCPUs (AMD EPYC, Intel Xeon).", "rev-vdW-DF2 relaxation of a slab in VASP, with the learned potential PET-MAD choosing the steps, 5 runs (54 atoms): 618 to 1,357 s each on 16 vCPUs (AMD EPYC, Intel Xeon).", "rev-vdW-DF2 single point on a slab in VASP, with Bader's charges by critic2, 4 runs (54 atoms): 609 to 813 s each on 16 vCPUs (AMD EPYC).", "RPBE, BEEF-vdW and r²SCAN+rVV10 single points on a slab in VASP, 4 runs (54 atoms): 2,676 to 3,623 s each on 16 vCPUs (AMD EPYC, Intel Xeon).", "rev-vdW-DF2 test for spin in VASP, 4 runs (54 atoms): 1,512 to 2,623 s each on 16 vCPUs (AMD EPYC, Intel Xeon).", "rev-vdW-DF2 relaxation of a molecule, and its single points in four functionals, in VASP, 2 runs (2 to 4 atoms): 132 to 254 s each on 16 vCPUs (AMD EPYC)."]}